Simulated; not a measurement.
{"subject": "Diffusion of one Mg adatom on Mo(100)", "series": ["Adatoms on Mo(100), in which the adatom changes", "Mg adatoms on metals' bcc (100) faces, in which the substrate's metal changes"], "substrate": "The cell has Mo₉₆ and one adatom, in 12.52 × 12.52 Å at 90°, and is 23.3 Å high. It was cut from the bcc crystal (a = 3.130 Å in PBEsol), and its lowest 32 atoms are held. The clean slab was relaxed in each semilocal method, also from one random shake, which found nothing lower by over 0.02 eV. No other reconstruction was tried, whatever the real face does.", "method": {"PBEsol": "Plane-wave PAW in the DFT code, with a cutoff of 420 eV (the middle of a smooth one), 3 × 3 k-points centred on Γ, Gaussian smearing of 0.15 eV extrapolated to zero, and a dipole correction. Sites and saddles were run without spin, unless a test of each found a lower magnetic state. Each site and saddle is converged to 0.03 eV/Å on DFT's own forces, and each saddle's DFT curvature along its path is negative or nearly zero, unless a doubt says otherwise. Forces had an SCF tolerance of 1e-6 eV an atom, which is looser than the default. Each energy had the default, and the program's search for lower electronic states. In a magnetic slab that search keeps the order of the slab's moments.", "r²SCAN+rVV10": "Converged in the same way at its own lattice constant (+0.4%), with a cutoff of 450 eV. Its points began at PBEsol's, and it had no search of its own for other sites or paths.", "RPBE": "Converged in the same way at its own lattice constant (+1.4%), with a cutoff of 420 eV. Its points began at PBEsol's, and it had no search of its own for other sites or paths.", "search": "The learned potential PET-MAD-S v1.6.0, corrected to this case's 67 PBEsol points, proposed the structures. From 9 unlike places it found 2 sites and traced 15 paths between sites, and 6 exchanges with one surface atom, of which DFT followed the lowest if it came within about 0.6 eV of the hops. Every energy here is DFT's, but which sites a saddle joins, and the stability of each point in other directions, rest on that corrected potential. An exchange that DFT didn't follow can still end far below the adatom's lowest site.", "left_out": "The energies have no zero-point or thermal part, and no spin–orbit coupling. The cell is neutral, and the surface has no defects but those named."}, "known_errors": ["Against 87 measured barriers on flat faces, mostly of metals, r²SCAN+rVV10's median error is 26% (0.08 eV), more often too high than too low, which misses our mark of 20%. Between cases that share an adatom or a substrate and differ by over 0.1 eV, it has the right order in 169 of 186 pairs, with a mean error of 47% of the mean difference. The measurements have errors too, and those of different laboratories sometimes differ severalfold. On the 67 that all three have, the median errors are 25% in r²SCAN+rVV10, 26% in PBEsol and 19% in RPBE.", "Against 26 measured adsorption energies of metal atoms, nearly all on metals, r²SCAN+rVV10's median error is 26% (0.53 eV; always guessing the measured median gives 15%), and it binds too strongly in 21. That misses our mark of 10%.", "A harder search from other starts, begun on another potential, was made for 24 random cases of this sort. It changed none of 31 barriers by over 0.03 eV, and 2 more had a value in only one of the searches. Rearranged structures are only met by chance, and it met one over 0.1 eV below the usual search's lowest in 1 of those cases. In one its lowest site was 1.6 eV (20%) higher.", "In 15 random cases on flat metals, two more layers with a finer k-mesh and more vacuum changed barriers by a mean of 0.01 eV (2% of their mean size) and at most 0.03 eV, and adsorption energies by a mean of 0.04 eV (1% or less of their mean size) and at most 0.14 eV. In 1 case the larger cell gave no barrier. In one more the two cells' lowest sites were unlike structures, 2.8 eV apart.", "In 11 random cases on flat metals, a wider cell changed barriers by a mean of 0.01 eV (3% of their mean size) and at most 0.07 eV, and adsorption energies by a mean of 0.04 eV (1% of their mean size) and at most 0.11 eV. In one more the two cells' lowest sites were unlike structures, 1.1 eV apart."], "meanings": "An adsorption energy is from the clean slab and the free atom, and is negative where the atom binds. A barrier for hopping is the highest saddle on the lowest route that was found from the adatom's lowest site to a copy of it, less that site's energy. A structure counts as rearranged, and not as a site, if an atom of the slab has left its place, or if the adatom lies over 2 Å below where it would touch the slab from above (by covalent radii).", "doubts": ["Some of these results are doubtful; see the notes after them."], "energies_eV": {"barrier for hopping, in the easiest direction": {"PBEsol": 0.539, "r²SCAN+rVV10": 0.458, "RPBE": 0.442}, "adsorption energy": {"PBEsol": -2.42, "r²SCAN+rVV10": -2.449, "RPBE": -1.831}}, "agreement_between_methods": ["The barrier for hopping spans 0.097 eV among these 3 methods, or 20% of their mean size.", "The adsorption energy spans 0.618 eV among these 3 methods, or 28% of their mean size.", "They agree on the sign of each energy that more than one of them gives."], "rates_per_second": {"about": "At 25, 100, 250 and 400 °C, for crossing one copy of that saddle from the site that its barrier counts from, by transition-state theory with no tunnelling or recrossing. Every method takes PBEsol's prefactors, which treat the adatom alone, on a held slab, as a quantum harmonic oscillator. The prefactors haven't been checked against measurements, and an error of 0.1 eV in a barrier changes a rate 49-fold at 25 °C and 5.6-fold at 400 °C.", "hopping, in the easiest direction": {"prefactor": "6.0e12, 6.0e12, 5.9e12, 5.9e12 (from vibrations of 5.0, 5.1 and 6.4 THz at the site, and 4.6 and 6.1 THz across the saddle)", "PBEsol": "4.7e3, 3.1e5, 3.8e7, 5.4e8", "r²SCAN+rVV10": "1.1e5, 3.9e6, 2.3e8, 2.2e9", "RPBE": "2.0e5, 6.4e6, 3.3e8, 2.9e9", "fastest_over_slowest": "44, 20, 8.6, 5.3"}}, "routes_in_PBEsol": {"barrier for hopping, in the easiest direction": "Routes of this height span the whole plane. On the corrected potential one of them has 4 moves, of 3.0, 0.2, 3.0 and 0.2 Å, and advances by (3.1, -3.1) Å. A move of under 0.3 Å is the surface's own rearrangement, such as a dimer's flip."}, "sites_and_saddles_in_PBEsol": {"lowest site": {"place": "0.2 Å from a fourfold hollow", "nearest_neighbours_A": "2 Mo at 2.88, 2 Mo at 2.89, 1 Mo at 3.10", "height_over_the_clean_slab's_outermost_atom_A": 1.71, "most_displaced_atom_of_the_slab": "Mo, by 0.33 Å", "adatom's_Bader_charge_e": 0.96, "adatom's_Hirshfeld_moment_muB": 0.0, "change_in_the_work_function_eV": -0.1, "atoms_around_the_adatom_A": "Mg 0.00 0.00 0.00; Mo 1.52 1.73 -1.73; Mo -1.73 -1.52 -1.73; Mo 1.65 -1.65 -1.70; Mo -1.64 1.64 -1.73; Mo -0.08 0.09 -3.09"}, "saddle of the hop": {"energy_over_the_lowest_site_eV": 0.539, "place": "a bridge", "nearest_neighbours_A": "2 Mo at 2.78", "height_over_the_clean_slab's_outermost_atom_A": 2.12, "most_displaced_atom_of_the_slab": "Mo, by 0.37 Å", "adatom's_Bader_charge_e": 0.77, "adatom's_Hirshfeld_moment_muB": 0.0, "change_in_the_work_function_eV": -0.21, "adatom's_rough_share_of_the_motion_along_the_path": 0.98, "atoms_around_the_adatom_A": "Mg 0.00 0.00 0.00; Mo 0.14 -1.79 -2.12; Mo -0.14 1.79 -2.12; Mo 2.89 -1.41 -2.07; Mo -2.89 1.41 -2.07; Mo 1.55 0.01 -3.56; Mo -1.55 -0.01 -3.56; Mo 3.22 1.40 -2.11; Mo -3.22 -1.40 -2.11"}, "other site 1": {"energy_over_the_lowest_site_eV": 0.0, "place": "a fourfold hollow", "nearest_neighbours_A": "3 Mo at 2.88, 1 Mo at 2.89, 1 Mo at 3.09", "height_over_the_clean_slab's_outermost_atom_A": 1.71, "most_displaced_atom_of_the_slab": "Mo, by 0.19 Å", "adatom's_Bader_charge_e": 0.96, "adatom's_Hirshfeld_moment_muB": 0.0, "change_in_the_work_function_eV": -0.09, "atoms_around_the_adatom_A": "Mg 0.00 0.00 0.00; Mo 1.73 -1.52 -1.72; Mo -1.52 1.74 -1.72; Mo 1.63 1.63 -1.73; Mo -1.66 -1.65 -1.70; Mo 0.08 0.09 -3.09"}}, "clean_surface": {"work_function_eV": {"PBEsol": 4.1, "r²SCAN+rVV10": 4.1, "RPBE": 3.81}, "top_layer's_d_band_centre_from_the_Fermi_level_eV": {"PBEsol": {"Mo": -0.02}}, "largest_Hirshfeld_moment_of_an_atom_muB": {"PBEsol": 0.0, "r²SCAN+rVV10": 0.69, "RPBE": 0.0}}, "free_atom": {"moment_muB": {"PBEsol": 0.0, "r²SCAN+rVV10": 0.0, "RPBE": 0.0}}, "notes_on_the_results": {"doubts": ["For the lowest site, the program warned in RPBE that it couldn't rule out a lower magnetic state.", "The clean slab is magnetic in r²SCAN+rVV10 (up to 0.69 μB on an atom), but not in PBEsol and RPBE. That magnetism may be an error of the functional, which its values then carry."]}, "run_times": ["r²SCAN+rVV10 relaxation of a bulk metal in the DFT code (1 atoms): 9 s on 8 vCPUs (AMD EPYC).", "r²SCAN+rVV10 relaxation of a clean slab (96 atoms): 3,451 s on 16 vCPUs (AMD EPYC).", "PBEsol relaxation of a bulk metal in the DFT code (1 atoms): 7 s on 8 vCPUs (AMD EPYC).", "PBEsol relaxation of a clean slab, 2 runs (96 atoms): 278 to 531 s each on 16 vCPUs (AMD EPYC).", "search for sites and paths on the learned potential PET-MAD-S v1.6.0 (97 atoms): 290 s on 8 vCPUs (AMD EPYC).", "PBEsol single points that steer the search in the DFT code, 5 runs (97 atoms): 15 to 21 s each on one H100.", "search for sites and paths on the learned potential PET-MAD-S v1.6.0, corrected to the DFT points so far, 3 runs (97 atoms): 377 to 1,384 s each on 8 vCPUs (AMD EPYC, Intel Xeon).", "PBEsol points that settle a minimum, and its search for lower states, in the DFT code, 4 runs (97 atoms): 56 to 89 s each on one H100.", "PBEsol points that settle a saddle, and its search for lower states, in the DFT code, 4 runs (97 atoms): 55 to 113 s each on one H100.", "search for sites and paths on the learned potential PET-MAD-S v1.6.0, corrected to the DFT points so far, 2 runs (97 atoms): 916 to 985 s each on 16 vCPUs (Intel Xeon).", "PBEsol single point of a clean slab, with the search for lower states, in the DFT code (96 atoms): 424 s on 16 vCPUs (AMD EPYC).", "PBEsol states of a free atom in the DFT code (1 atoms): 6 s on 8 vCPUs (AMD EPYC).", "PBEsol single points for the adatom's vibrations in the DFT code, 3 runs (97 atoms): 24 to 28 s each on one H100.", "r²SCAN+rVV10 single point of a clean slab, with the search for lower states, in the DFT code (96 atoms): 1,305 s on 16 vCPUs (AMD EPYC).", "r²SCAN+rVV10 states of a free atom in the DFT code (1 atoms): 36 s on 8 vCPUs (AMD EPYC).", "r²SCAN+rVV10 points that settle a saddle, and its search for lower states, in the DFT code, 2 runs (97 atoms): 100 to 112 s each on one H100.", "r²SCAN+rVV10 points that settle a minimum, and its search for lower states, in the DFT code, 2 runs (97 atoms): 130 to 213 s each on one H100.", "RPBE relaxation of a bulk metal in the DFT code (1 atoms): 7 s on 8 vCPUs (AMD EPYC).", "RPBE relaxation of a clean slab, 2 runs (96 atoms): 254 to 824 s each on 16 vCPUs (AMD EPYC).", "RPBE single point of a clean slab, with the search for lower states, in the DFT code (96 atoms): 613 s on 16 vCPUs (AMD EPYC).", "RPBE states of a free atom in the DFT code (1 atoms): 7 s on 8 vCPUs (AMD EPYC).", "RPBE points that settle a saddle, and its search for lower states, in the DFT code, 2 runs (97 atoms): 76 to 78 s each on one H100.", "RPBE points that settle a minimum, and its search for lower states, in the DFT code, 2 runs (97 atoms): 104 to 127 s each on one H100."]}